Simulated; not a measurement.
{"film": "Co", "face": "Co(0001)", "precursor": "Co(iPr-amd)2", "co_reactants": ["SiH4"], "abbreviations": {"HiPr-amd": "N,N'-diisopropylacetamidine, C8H18N2", "iPr-amd": "N,N'-diisopropylacetamidinate, C8H17N2"}, "about": "A calculated cycle of thermal atomic layer deposition (ALD), in growth on one face of the film itself, so it says nothing of nucleation on another material. Its values are calculated, and use a measurement only where they say so. The precursor and the process may never have been tried, and volatility wasn't calculated. * marks an adsorbed species, (g) a gas and (s) a solid. Formulas show which atoms are joined, and no multiple bonds.", "caveat": "In rev-vdW-DF2's tests of this slab with Cl, CO and an adatom, a finer k-mesh than the energies' moved an energy of adsorption by up to 0.02 eV (1.2%), a wider cell (where the site was the same) by 0.01 eV (0.7%), and more held layers by 0.02 eV (0.9%), where the percentages are of those energies' mean size. r²SCAN+rVV10 makes the clean slab a stronger magnet than rev-vdW-DF2 does (1.80 μB an atom against 1.67), and can stand apart on it: counted from CH₄ and H₂, it puts a C atom 0.67 eV higher, against at most 0.13 on the pure metals without spin.", "series": ["Thermal ALD on Co(0001) with SiH4, in which the metal's precursor changes", "Thermal ALD on Co(0001) from Co(iPr-amd)2, in which the co-reactant changes", "Thermal ALD from Co(iPr-amd)2 and SiH4, in which the film or its face changes"], "conditions": "Co(iPr-amd)2 at 10 Pa for 2 s, then SiH4 at 100 Pa for 10 s, each followed by 5 s in vacuum.", "method": {"slab": "The slab was cut from the crystal at rev-vdW-DF2's lattice (a = 2.478, c = 4.003 Å), and is 6.0 Å thick, with its lowest 50% of atoms held. It's a magnet in rev-vdW-DF2, with up to 1.7 μB on an atom, and the learned potentials that proposed its structures take no spin.", "dft": "Plane-wave PAW DFT in our DFT code. Each adsorbed fragment and each step was calculated alone on a slab about 11 to 14 Å wide. Learned potentials proposed poses and paths, and rev-vdW-DF2 gave the structures and the adsorbates' harmonic vibrations. r²SCAN+rVV10, optB88-vdW and RPBE are single points on those. optB88-vdW is close kin to rev-vdW-DF2, so their agreement shows little. RPBE has no dispersion, and can leave a molecule unbound on those structures, which acts as a false barrier to its landing, so its kinetics means little for bulky precursors.", "network": "The steps were listed by rule: the loss of each ligand, the scissions of small fragments, chosen transfers of H and of ligands, and the ways to volatile products. A step outside that list may be faster. A metal complex or silane that any of our cycles doses is taken only in the pose in which it lands, even where a step makes it on the face. Some have a form that is lower by 0.2 to about 2 eV, so such a step can be far too slow. A larger ligand breaks down only by the one or two routes that a rough search with the learned potential PET-MAD found easiest, and takes H in one order. That choice matters: for one Ru precursor, adding other cycles' carbon fragments cut the growth 7 to 600 times, and the precursor's own deposition thousands of times.", "rates": "Harmonic transition-state theory, on the adsorbates' own modes less a saddle's lowest, with those under 50 cm⁻¹ raised to that, and ideal gases with their full entropy. There's no tunnelling, and equivalent paths count once. Diffusion and a molecule's landing in its adsorbed state are assumed to have no barrier. An atom joins or leaves a solid, with no barrier, as a bare adatom. On a flat face a lone one usually lies well above the solid, so the last ligand may leave more easily at a real step or island. A metal atom can also do so with one of the face's O, as at a kink, and in a further run with one halogen. Either can give etching, which may or may not be real. Where DFT's layers of a compound film's own elements, or of Al or Zn, gather into islands, atoms also pass straight between those and the solids, which can speed etching as well as growth, though a step's values are a lone adatom's. Other atoms first have to leave theirs.", "simulation": "Our own mean-field rate equations, with 15 sites a nm² and nothing fitted to measurements, ran from the clean face for up to 100 cycles. Residues can go on building up for thousands, so even a growth that isn't marked as still changing may later fall, or stop. By-products never return, one with a metal, Si or B but no C or H leaves no faster than its vapour pressure in that functional allows (where it isn't also a reactant, and the calculated solids and 100 Pa of O2 can make it up; RPBE's is often many powers of ten above the others', and can give false etching), and the face keeps its structure. In a cycle, residues stay on top and block the face, and a solid that their chemical potentials favour is only noted. The precursor was also run by itself, on the steps that all its cycles on this face share, and once more with its metal's carbides, nitrides, oxides and phosphides free to grow and one atomic layer of the film within reach. Any carbon of its own can also become graphite, with no barrier, in a third such run, and in no other. In those three its own O, and its N except on a nitride, are crowded as its other fragments are. No other solid has a surface of its own, so the model can miss the growth of an oxide that ends a real window. The cycles ended sooner only where they repeated exactly, or were very slow to integrate. Any others are marked as still changing if their deposit varied by over 5% plus 0.005 atoms a nm² in the last 30, unless they swing. A swing's mean can depend on the time steps. Si or B that nothing takes up stays adsorbed, so its dose limits itself by assumption. Bare foreign adatoms that are under 1e-20 a site name no solid, unless the face also holds islands of them, or bare carbon chains.", "crowding": "A fragment's binding weakens as in DFT's layers of it, or of one with the same two or more atoms other than H, and steeply beyond the densest, which a small cell can make too sharp for a large ligand. Any other, and NH3, is raised by the layer's spreading pressure times its van der Waals footprint, and if it's volatile by at most its binding. Any attraction in DFT's layers is left out, unless single atoms gather into islands. A gas with a calculated vapour pressure counts as volatile above 1e-4 Pa, a sharp switch that can itself start or stop the growth. Only this cycle's own layers lend their curves, so another cycle on this face may crowd the same fragment differently. A molecule that may lie on top of the layer takes almost no room, so one that evaporates slowly can pile up past a layer. A metal complex's saddle is raised as its reactants are, and any other by the mean of its two sides. There are no hydrogen bonds between unlike species, so NH3 and H2O are hindered too much. In 5678 of our rev-vdW-DF2 calculations of a fragment or a saddle in a layer of another, made after this rule was chosen, the mean rise was 0.52 eV, and 0.80 eV by this rule, whose mean error was 0.50 eV (77% of the rises' mean size). 40% of those layers were of O, CO, Cl or F, and 75% on pure metals. A full layer can jam, since a step's products need their whole size in it, which can give a false lack of growth. Growth can be very sensitive to those sizes: making one residue 7% smaller cut one cycle's a hundredfold, and giving fragments that differ only in H their own sizes, in place of one, moved some onsets by over 200 K, in several functionals alike. The model also assumes that H crowds only H, that bare metal atoms crowd only each other, that a co-reactant's own O, N, halogen, Si, B, Al or Zn species crowd only each other (but for O beside a halide or oxide precursor), and that all the rest crowd each other. In DFT's layers those groups do crowd each other. The assumption stands in for a real layer's defects and for reactions on top of it, so the groups' amounts can add up to more than a real face holds. One further run has a single group. Where a layer was calculated in two cells, and its lone fragment binds more strongly in the wider one than in the narrower, that gain is left out, as is any smaller repulsion."}, "checks_against_measurements": ["This model missed our pass mark against published processes (70% of each outcome right, and temperatures within 50 K, better than guessing their median and 75% in order). So did an earlier version, whose cases guided its changes. It ran at its own doses, on flat faces, and is fitted to no case, but wasn't built blind to any. Growth counted, self-limited or not, at any temperature that the paper tried, unless one foreign solid stayed favoured. The figures are rev-vdW-DF2's. Its new cases are too few for a pass. Of 6 processes that grew the metal, it grew it in 3, but all of those are just old cases with one more dose. In 6 that grew an oxide or a nitride, it grew no metal, but nothing else either. For 7 precursors, its temperatures of decomposition were a mean 219 K from the published ones (42% of the absolute temperature; +162 K with its sign), or 120 K (23%; +40 K) if their carbon can become graphite, against 85 K for guessing their median. Many of the published ones are only upper bounds, and one is disputed. On the old cases, which are no test of the changes, it grew the metal in 19 of the 24 that did (RPBE in 4, and rev-vdW-DF2 in 2 if every adsorbate crowds every other), and wrongly in 3 of the 11 that didn't. It was off by 78 K (16%; +58 K) in 18 lowest reported temperatures of growth, against 47 K for guessing, and by 267 K (50%; +255 K) in 8 of decomposition, or 126 K (24%; +37 K) with graphite, against 86 K. Temperatures outside 50 to 650 °C count as those ends, and without graphite 9 of the 15 precursors didn't decompose below 650 °C. Most of the processes that grew the metal burn the ligands of Ru, Rh or Ir, and none confirms the model's growth from a chloride, or of a silicide or an aluminide.", "The model also missed our pass mark on published processes for Co, Cu, Ni, Pt, W and four nitrides, with no silicide or aluminide among them. They were listed beforehand, but the model was then changed after runs on closely related cycles, and a few weren't calculated. In rev-vdW-DF2 it grew the metal in 13 of 15 that did (7 if every adsorbate crowds every other, and 4 in RPBE), though two of those were only a Cu precursor's own decomposition. The count stayed at 13 until more of nitrogen's steps were added, which made it 14, but that came after these results had been seen, so the gain is no test. It grew the metal in just 2 of 12 more that had been set aside as poorer tests. It grew a conducting nitride in 2 of 10 that did, and only from 450 °C. Of 28 that gave an oxide, another nitride or nothing, it wrongly grew the conductor in 11 (4 with that crowding), and nothing in 14. With O₂ or O₃ as the only co-reactant, all 12 processes of Co, Cu, Ni and W really gave oxides, but it gave the metal in 7. It was off by a mean 122 K (23% of the absolute temperature; +89 K with its sign) in 11 lowest reported temperatures of growth, most of all on the nitrides, against 79 K for guessing their median. In 11 temperatures of decomposition, many only bounds and none on Cu or Ni, it was off by 264 K (51%; +264 K), or 135 K (26%; +84 K) with graphite, against 66 K. Those figures count as 650 °C the 2 that didn't grow below that, and the 7 that didn't decompose (1 with graphite).", "Against the tabulated enthalpies of 26 whole reactions of 12 precursors (halides, carbonyls and RuO₄), for each molecule of precursor, the mean absolute error was 1.57 eV (47% of the mean size) in rev-vdW-DF2, 1.59 (47%) in r²SCAN+rVV10, 1.94 (57%) in optB88-vdW and 1.76 (52%) in RPBE. Every one was too far uphill in every method, so the methods' spread doesn't show this error. VASP repeated three of them in all but RPBE, and was a further 0.05 to 0.36 eV uphill (2% to 13% of the error). In rev-vdW-DF2, 93 differences between them of over 0.3 eV (5.1 on average) were 15% off, and 95% had the right sign. So rev-vdW-DF2 missed our pass mark (0.5 eV and 15%). For 3 that burn two precursors' ligands, the mean absolute error was 5.53 eV (8.9% of the mean size) in rev-vdW-DF2, 4.46 (7.1%) in r²SCAN+rVV10, 5.67 (9.1%) in optB88-vdW and 4.88 (7.8%) in RPBE. So rev-vdW-DF2 missed our pass mark (the same).", "Against 15 barriers of small molecules on Ru, Rh, Ir and NiAl, derived from measurements (three are those of functionals that match molecular beams, one of them RPBE), the mean absolute error was 0.41 eV (46% of the mean size) in rev-vdW-DF2, 0.50 (55%) in r²SCAN+rVV10, 0.35 (39%) in optB88-vdW and 0.16 (18%) in RPBE. On average rev-vdW-DF2 put the 7 from the gas 0.56 eV (77%) too low, the 5 splittings on the surface 0.29 eV (31%) too low and the 3 recombinations 0.28 eV (22%) too high. In rev-vdW-DF2, 29 differences between them of over 0.2 eV (0.87 on average) were 58% off, and 86% had the right sign. So rev-vdW-DF2 missed our pass mark (0.2 eV and 25%, with differences under 50% off and 85% right in sign). RPBE met it. Trends between faces are barely tested. No measured case had a halogen, a precursor or a large ligand, or was on Mo or a silicide.", "Against 9 binding energies of H, O and small molecules on Ru, Rh and Ir, derived from measurements, the mean absolute error was 0.33 eV (29% of the mean size) in rev-vdW-DF2, 0.49 (43%) in r²SCAN+rVV10, 0.33 (29%) in optB88-vdW and 0.29 (25%) in RPBE. In rev-vdW-DF2, all of them were too strong. RPBE's error is mostly that of NH₃ and two alkanes, which it binds too weakly or not at all. In rev-vdW-DF2, 7 differences between them of over 0.2 eV (0.61 on average) were 25% off, and 100% had the right sign. So rev-vdW-DF2 missed our pass mark (0.2 eV and 25%, with differences under 50% off and 85% right in sign). Trends between faces are barely tested. No measured case had a halogen, a precursor or a large ligand, or was on Mo or a compound."], "this_network": {"fragments": 73, "steps": {"with a saddle": 100, "with no saddle on their lowest proposed path": 1, "with an estimated top": 2, "dropped, since a fragment of theirs falls apart by itself": 2, "left out for want of a value": 1}, "layers": 15, "left_out": ["CH3NH2* → CH3* + NH2*"]}, "how_steps_are_given": "Each functional's list is the reaction energy and the barrier (electronic, in eV), and log10 of the rate constant per second at 200, 300 and 400 °C. All are for the bare face, and count from reactants that lie apart, so crowding changes them. A rate is the constant times each reactant's coverage, and a landing's is for one site at its dose's pressure. The bonds and the prefactor are rev-vdW-DF2's, and the prefactor goes with the electronic barrier at 300 °C. The lists of fastest steps rank only scissions, chosen transfers and desorption, and not additions or most other reverse steps, which may be faster.", "cycle": {"simulation": "rev-vdW-DF2's at 400 °C", "outcome": "no growth of Co, with solid Si favoured", "route": "A closed route for one unit of film, which doesn't run at any useful rate. It's pieced together from the commonest steps in any of that simulation's cycles, with a preference for taking up a co-reactant and for ordinary by-products.", "net": {"reaction": "Co(iPr-amd)2(g) + 17/10 SiH4(g) → Co(s) + 17/10 SiH3N(C(CH3)(NCH(CH3)2))(CH(CH3)2)(g) + 1/4 CH3CH2CH3(g) + 3/5 HCN(g) + 21/20 CH4(g)", "electronic energy, and free energy at 200, 300 and 400 °C with each gas at 1 bar, in eV": {"rev-vdW-DF2": [-2.0, -2.75, -2.92, -3.09], "r²SCAN+rVV10": [-1.47, -2.23, -2.4, -2.57], "optB88-vdW": [-1.87, -2.63, -2.8, -2.96], "RPBE": [-1.99, -2.75, -2.92, -3.09]}, "agreement": "The functionals agree on the sign at 300 °C, where they differ by up to 0.52 eV, or 19% of its mean size.", "by_other_methods": {"about": "Enthalpy at 298 K, partly from measurement. The gases and the solid's free atoms are in each method, in Gaussians, with rev-vdW-DF2's vibrations. The atoms condense by their elements' measured enthalpies of sublimation (CRC Handbook, 2000), and a compound forms from its elements in rev-vdW-DF2. It has no spin–orbit coupling, whose lowering of a heavy atom would put deposition further downhill. No rate or simulation uses it. Against the tabulated enthalpies of 12 reductions of gaseous halides and oxides by H₂, the mean absolute error was 0.46 eV (20% of the mean size) in ωB97M-V, 0.55 (23%) in ωB97M(2) and 0.35 (15%) in CCSD(T). So ωB97M-V missed our pass mark (0.5 eV and 15%). On the 26 reactions by which the slabs' methods were checked, the mean absolute error was 0.72 eV (21% of the mean size) in ωB97M-V, 0.85 (25%) in ωB97M(2) and 0.32 (9.4%) in CCSD(T). On the 3 that burn ligands, the mean absolute error was 1.68 eV (2.7% of the mean size) in ωB97M-V, 1.68 (2.7%) in ωB97M(2) and 0.32 (2.1%) in CCSD(T) (on the 1 that gave a value). No scored case had Rh or Ir. The double hybrid ωB97M(2) can break down on Ni and Co complexes: it gives 4.0 eV for Ni(CO)4 → Ni + 4 CO, over twice CCSD(T)'s 1.9. No scored case had Co.", "enthalpy_at_25_°C_eV": {"ωB97M-V": -1.63, "ωB97M(2)": -1.38}}}, "doses": [{"dose": "Co(iPr-amd)2", "sum": "Co(iPr-amd)2(g) + 17/10 Si* → Co(s) + 17/10 SiH3N(C(CH3)(NCH(CH3)2))(CH(CH3)2)(g) + 3/5 CN* + 9/5 C*", "steps": [{"step": "Co(iPr-amd)2(g) → Co(iPr-amd)2*", "rev-vdW-DF2": [-3.02, 0.0, 3.6, 3.6, 3.6], "r²SCAN+rVV10": [-3.11, 0.0, 3.6, 3.6, 3.6], "optB88-vdW": [-3.23, 0.0, 3.6, 3.6, 3.6], "RPBE": [1.28, 1.28, -18.5, -16.0, -14.3]}, {"step": "Co(iPr-amd)2* → Co(iPr-amd)* + iPr-amd*", "note": "Its top is the highest of several saddles.", "rev-vdW-DF2": [-0.56, 0.71, 5.1, 6.4, 7.3], "r²SCAN+rVV10": [-0.61, 0.5, 7.5, 8.3, 8.9], "optB88-vdW": [-0.42, 0.79, 4.3, 5.7, 6.7], "RPBE": [-0.76, 1.03, 1.7, 3.6, 4.9], "bonds_at_the_saddle": "Co–N 2.87 Å", "log10_prefactor": 12.7}, {"step": "Co(iPr-amd)* → Co* + iPr-amd*", "rev-vdW-DF2": [0.1, 0.55, 6.9, 7.9, 8.6], "r²SCAN+rVV10": [0.1, 0.55, 6.8, 7.8, 8.5], "optB88-vdW": [0.12, 0.57, 6.7, 7.7, 8.4], "RPBE": [0.16, 0.85, 3.7, 5.3, 6.4], "bonds_at_the_saddle": "Co–N 2.61 Å", "log10_prefactor": 12.7}, {"step": "iPr-amd* → CH3CH(CH2)NC(CH3)NCH(CH3)CH3* + H*", "times": "3/10", "rev-vdW-DF2": [-0.18, 0.77, 5.5, 6.6, 7.4], "r²SCAN+rVV10": [-0.29, 0.87, 4.4, 5.7, 6.7], "optB88-vdW": [0.01, 0.94, 3.7, 5.1, 6.2], "RPBE": [0.35, 1.31, -0.3, 1.9, 3.4], "bonds_at_the_saddle": "C–H 1.58 Å", "log10_prefactor": 13.4}, {"step": "CH3CH(CH2)NC(CH3)NCH(CH3)CH3* → CH3CH(CH)NC(CH3)NCH(CH3)CH3* + H*", "times": "3/10", "rev-vdW-DF2": [-0.08, 0.54, 8.9, 9.7, 10.3], "r²SCAN+rVV10": [0.06, 0.83, 5.8, 7.2, 8.1], "optB88-vdW": [-0.08, 0.58, 8.4, 9.3, 10.0], "RPBE": [-0.18, 0.65, 7.7, 8.7, 9.5], "bonds_at_the_saddle": "C–H 1.70 Å", "log10_prefactor": 14.5}, {"step": "CH3CH(CH)NC(CH3)NCH(CH3)CH3* → CH3CH(CH)NC(CH3)NCH(CH2)CH3* + H*", "times": "3/10", "rev-vdW-DF2": [-0.06, 0.74, 6.5, 7.6, 8.4], "r²SCAN+rVV10": [-0.07, 0.92, 4.6, 6.0, 7.0], "optB88-vdW": [0.13, 0.82, 5.6, 6.9, 7.8], "RPBE": [0.39, 0.95, 4.2, 5.7, 6.8], "bonds_at_the_saddle": "C–H 1.57 Å", "log10_prefactor": 14.1}, {"step": "CH3CH(CH)NC(CH3)NCH(CH2)CH3* → CH3CH(CH)NC(CH3)NCH(CH)CH3* + H*", "times": "3/10", "rev-vdW-DF2": [-0.2, 0.56, 8.6, 9.4, 10.0], "r²SCAN+rVV10": [-0.4, 0.76, 6.4, 7.6, 8.5], "optB88-vdW": [-0.17, 0.52, 8.9, 9.7, 10.3], "RPBE": [-0.14, 0.48, 9.4, 10.1, 10.6], "bonds_at_the_saddle": "C–H 1.68 Å", "log10_prefactor": 14.3}, {"step": "CH3CH(CH)NC(CH3)NCH(CH)CH3* → CH3CH(C)NC(CH3)NCH(CH)CH3* + H*", "times": "3/10", "rev-vdW-DF2": [-0.09, 0.48, 9.0, 9.8, 10.3], "r²SCAN+rVV10": [0.47, 0.93, 4.2, 5.8, 6.9], "optB88-vdW": [-0.09, 0.5, 8.8, 9.6, 10.2], "RPBE": [-0.13, 8.7, 9.5, 10.1], "bonds_at_the_saddle": "C–H 1.59 Å", "log10_prefactor": 14.0}, {"step": "CH3CH(C)NC(CH3)NCH(CH)CH3* → CH3CH(CH)NC(CH3)N* + CH3CHC*", "times": "3/10", "rev-vdW-DF2": [-0.54, 0.58, 7.8, 8.8, 9.5], "r²SCAN+rVV10": [-0.9, 0.26, 11.3, 11.6, 11.9], "optB88-vdW": [-0.5, 0.62, 7.4, 8.4, 9.2], "RPBE": [-0.53, 0.82, 5.2, 6.7, 7.7], "bonds_at_the_saddle": "C–N 2.01 Å", "log10_prefactor": 13.9}, {"step": "CH3CH(CH)NC(CH3)N* → CH3CH(C)NC(CH3)N* + H*", "times": "3/10", "rev-vdW-DF2": [-0.21, 0.53, 8.7, 9.5, 10.1], "r²SCAN+rVV10": [0.38, 0.8, 5.9, 7.2, 8.1], "optB88-vdW": [-0.24, 0.57, 8.3, 9.2, 9.8], "RPBE": [-0.41, 0.62, 7.7, 8.7, 9.4], "bonds_at_the_saddle": "C–H 1.69 Å", "log10_prefactor": 14.2}, {"step": "CH3CH(C)NC(CH3)N* → CH3C(N)N* + CH3CHC*", "times": "3/10", "rev-vdW-DF2": [-0.18, 0.75, 6.0, 7.3, 8.2], "r²SCAN+rVV10": [-0.38, 0.47, 8.9, 9.7, 10.2], "optB88-vdW": [-0.1, 0.81, 5.3, 6.7, 7.7], "RPBE": [0.06, 1.08, 2.4, 4.3, 5.7], "bonds_at_the_saddle": "C–N 2.04 Å", "log10_prefactor": 13.8}, {"step": "CH3C(N)N* → CH3CN* + N*", "times": "3/10", "rev-vdW-DF2": [-0.34, 0.81, 5.2, 6.7, 7.7], "r²SCAN+rVV10": [-0.01, 1.06, 2.5, 4.4, 5.8], "optB88-vdW": [-0.33, 0.78, 5.4, 6.8, 7.8], "RPBE": [-0.22, 0.84, 4.9, 6.4, 7.5], "bonds_at_the_saddle": "C–N 1.96 Å", "log10_prefactor": 13.7}, {"step": "CH3CHC* → CH2CHC* + H*", "times": "3/5", "rev-vdW-DF2": [-0.06, 0.84, 5.1, 6.4, 7.4], "r²SCAN+rVV10": [-0.16, 0.99, 3.6, 5.1, 6.3], "optB88-vdW": [0.1, 0.95, 4.1, 5.5, 6.6], "RPBE": [0.33, 1.13, 2.0, 3.9, 5.2], "bonds_at_the_saddle": "C–H 1.57 Å", "log10_prefactor": 13.9}, {"step": "CH2CHC* → CHCHC* + H*", "times": "3/5", "rev-vdW-DF2": [-0.05, 0.45, 9.6, 10.2, 10.7], "r²SCAN+rVV10": [0.1, 7.3, 8.3, 9.1], "optB88-vdW": [-0.01, 0.5, 9.0, 9.8, 10.3], "RPBE": [0.05, 0.56, 8.4, 9.3, 9.9], "bonds_at_the_saddle": "C–H 1.66 Å", "log10_prefactor": 14.2}, {"step": "CH3CN* → CH2CN* + H*", "times": "3/10", "rev-vdW-DF2": [0.39, 0.87, 5.1, 6.4, 7.4], "r²SCAN+rVV10": [0.44, 1.07, 2.9, 4.7, 5.9], "optB88-vdW": [0.45, 0.96, 4.0, 5.6, 6.7], "RPBE": [0.56, 1.07, 2.9, 4.6, 5.9], "bonds_at_the_saddle": "C–H 1.60 Å", "log10_prefactor": 14.0}, {"step": "CH2CN* → CHCN* + H*", "times": "3/10", "rev-vdW-DF2": [0.15, 0.84, 5.3, 6.6, 7.6], "r²SCAN+rVV10": [0.02, 0.94, 4.2, 5.8, 6.8], "optB88-vdW": [0.22, 0.9, 4.6, 6.1, 7.1], "RPBE": [0.3, 0.96, 4.0, 5.6, 6.7], "bonds_at_the_saddle": "C–H 1.59 Å", "log10_prefactor": 14.0}, {"step": "CHCHC* → CHC* + CH*", "times": "3/5", "rev-vdW-DF2": [-0.07, 0.83, 4.9, 6.4, 7.4], "r²SCAN+rVV10": [-0.01, 0.93, 3.8, 5.5, 6.6], "optB88-vdW": [-0.05, 0.88, 4.4, 5.9, 7.1], "RPBE": [-0.01, 0.91, 4.1, 5.7, 6.8], "bonds_at_the_saddle": "C–C 2.00 Å", "log10_prefactor": 13.7}, {"step": "CHCN* → CN* + CH*", "times": "3/10", "rev-vdW-DF2": [-0.37, 0.61, 6.1, 7.2, 8.0], "r²SCAN+rVV10": [-0.04, 0.8, 4.1, 5.6, 6.6], "optB88-vdW": [-0.41, 0.58, 6.4, 7.5, 8.2], "RPBE": [-0.31, 5.5, 6.7, 7.6], "bonds_at_the_saddle": "C–C 2.24 Å", "log10_prefactor": 12.6}, {"step": "CHC* → C2* + H*", "times": "3/5", "rev-vdW-DF2": [0.48, 1.22, 1.7, 3.8, 5.3], "r²SCAN+rVV10": [0.34, 1.28, 1.1, 3.3, 4.9], "optB88-vdW": [0.49, 1.25, 1.4, 3.5, 5.1], "RPBE": [0.53, 1.31, 0.8, 3.1, 4.7], "bonds_at_the_saddle": "C–H 1.69 Å", "log10_prefactor": 14.6}, {"step": "C2* → 2 C*", "times": "3/5", "rev-vdW-DF2": [0.29, 1.45, -2.0, 0.7, 2.5], "r²SCAN+rVV10": [1.29, 2.15, -9.4, -5.5, -2.7], "optB88-vdW": [0.31, 1.49, -2.4, 0.3, 2.2], "RPBE": [0.58, 1.64, -4.0, -1.0, 1.1], "bonds_at_the_saddle": "C–C 1.90 Å", "log10_prefactor": 13.4}, {"step": "CH* → C* + H*", "times": "9/10", "rev-vdW-DF2": [0.28, 1.03, 3.3, 5.1, 6.3], "r²SCAN+rVV10": [0.4, 1.22, 1.3, 3.4, 4.9], "optB88-vdW": [0.33, 1.09, 2.7, 4.5, 5.9], "RPBE": [0.44, 1.2, 1.6, 3.6, 5.1], "bonds_at_the_saddle": "C–H 1.66 Å", "log10_prefactor": 14.2}, {"step": "Si* + H* → SiH*", "times": "17/10", "rev-vdW-DF2": [0.16, 6.2, 7.5, 8.4], "r²SCAN+rVV10": [0.1, 0.6, 7.0, 8.1, 8.9], "optB88-vdW": [0.11, 0.63, 6.7, 7.9, 8.7], "RPBE": [-0.01, 0.54, 7.7, 8.7, 9.4], "bonds_at_the_saddle": "Si–H 1.54 Å", "log10_prefactor": 13.4}, {"step": "SiH* + 2 H* → SiH3*, with no saddle by assumption", "times": "17/10", "note": "Many starts of SiH3* fell apart as they relaxed on the learned potential PET-MAD, so the simulation lets it split and rejoin with no saddle, beside any path that has one. DFT didn't test that.", "reaction_energy_eV": {"rev-vdW-DF2": 0.42, "r²SCAN+rVV10": 0.36, "optB88-vdW": 0.41, "RPBE": 0.39}}, {"step": "iPr-amd* + SiH3* → SiH3N(C(CH3)(NCH(CH3)2))(CH(CH3)2)*", "times": "17/10", "note": "Its top isn't a converged saddle, but is held where a learned potential's was. In DFT further bonds parted beyond its top.", "rev-vdW-DF2": [2.25, -14.6, -9.8, -6.4], "r²SCAN+rVV10": [2.35, 2.59, -15.0, -10.1, -6.7], "optB88-vdW": [1.94, 2.29, -11.8, -7.4, -4.4], "RPBE": [0.82, 1.75, -6.0, -2.7, -0.3], "log10_prefactor": 12.7}, {"step": "SiH3N(C(CH3)(NCH(CH3)2))(CH(CH3)2)* → SiH3N(C(CH3)(NCH(CH3)2))(CH(CH3)2)(g)", "times": "17/10", "rev-vdW-DF2": [0.52, 0.52, 12.5, 13.1, 13.1], "r²SCAN+rVV10": [0.7, 0.7, 10.5, 11.7, 12.5], "optB88-vdW": [0.71, 0.71, 10.4, 11.6, 12.5], "RPBE": [0.0, 13.0, 13.1, 13.1], "log10_prefactor": 17.6}, {"step": "C* + N* → CN*", "times": "3/10", "rev-vdW-DF2": [-0.22, 1.63, -3.7, -0.7, 1.4], "r²SCAN+rVV10": [-1.23, 1.17, 1.2, 3.4, 4.9], "optB88-vdW": [-0.25, 1.64, -3.8, -0.8, 1.4], "RPBE": [-0.56, 1.47, -2.0, 0.7, 2.6], "bonds_at_the_saddle": "C–N 1.82 Å", "log10_prefactor": 13.6}, {"step": "Co* → Co(s)", "reaction_energy_eV": {"rev-vdW-DF2": -1.03, "r²SCAN+rVV10": -0.95, "optB88-vdW": -0.98, "RPBE": -0.94}}]}, {"dose": "SiH4", "sum": "17/10 SiH4(g) + 3/5 CN* + 9/5 C* → 1/4 CH3CH2CH3(g) + 3/5 HCN(g) + 21/20 CH4(g) + 17/10 Si*", "steps": [{"step": "SiH4(g) → SiH4*", "times": "17/10", "rev-vdW-DF2": [-1.9, 0.0, 5.2, 5.1, 5.1], "r²SCAN+rVV10": [-2.02, 0.0, 5.2, 5.1, 5.1], "optB88-vdW": [-1.65, 0.0, 5.2, 5.1, 5.1], "RPBE": [-1.03, 0.0, 5.2, 5.1, 5.1]}, {"step": "SiH4* → SiH* + 3 H*, with no saddle by assumption", "times": "17/10", "note": "Many starts of SiH4* fell apart as they relaxed on the learned potential PET-MAD, so the simulation lets it split and rejoin with no saddle, beside any path that has one. DFT didn't test that.", "reaction_energy_eV": {"rev-vdW-DF2": -0.74, "r²SCAN+rVV10": -0.64, "optB88-vdW": -0.73, "RPBE": -0.69}}, {"step": "SiH* → Si* + H*", "times": "17/10", "rev-vdW-DF2": [-0.16, 7.9, 8.8, 9.5], "r²SCAN+rVV10": [-0.1, 0.5, 8.0, 8.9, 9.6], "optB88-vdW": [-0.11, 7.9, 8.8, 9.5], "RPBE": [0.01, 0.55, 7.5, 8.5, 9.2], "bonds_at_the_saddle": "Si–H 1.54 Å", "log10_prefactor": 13.3}, {"step": "CN* + H* → HCN*", "times": "3/5", "rev-vdW-DF2": [-0.03, 0.89, 4.2, 5.9, 7.0], "r²SCAN+rVV10": [0.04, 1.07, 2.4, 4.3, 5.7], "optB88-vdW": [-0.03, 0.91, 4.0, 5.7, 6.9], "RPBE": [-0.04, 0.91, 4.0, 5.7, 6.9], "bonds_at_the_saddle": "C–H 1.60 Å", "log10_prefactor": 13.7}, {"step": "HCN* → HCN(g)", "times": "3/5", "rev-vdW-DF2": [1.91, 1.91, -3.1, 0.4, 2.8], "r²SCAN+rVV10": [2.08, 2.08, -4.9, -1.1, 1.5], "optB88-vdW": [1.76, 1.76, -1.4, 1.7, 3.9], "RPBE": [1.01, 1.01, 6.5, 8.3, 9.5], "log10_prefactor": 17.2}, {"step": "C* + H* → CH*", "times": "13/10", "rev-vdW-DF2": [-0.28, 0.75, 5.6, 7.0, 8.0], "r²SCAN+rVV10": [-0.4, 0.82, 4.9, 6.4, 7.5], "optB88-vdW": [-0.33, 0.76, 5.5, 7.0, 8.0], "RPBE": [-0.44, 0.75, 5.6, 7.0, 8.0], "bonds_at_the_saddle": "C–H 1.66 Å", "log10_prefactor": 13.7}, {"step": "CH* + H* → CH2*", "times": "21/20", "rev-vdW-DF2": [0.38, 0.57, 7.3, 8.4, 9.1], "r²SCAN+rVV10": [0.24, 0.61, 6.9, 8.0, 8.8], "optB88-vdW": [0.37, 0.59, 7.1, 8.2, 9.0], "RPBE": [0.31, 0.56, 7.4, 8.4, 9.2], "bonds_at_the_saddle": "C–H 1.58 Å", "log10_prefactor": 13.4}, {"step": "CH2* + H* → CH3*", "times": "21/20", "rev-vdW-DF2": [-0.1, 0.55, 7.5, 8.6, 9.4], "r²SCAN+rVV10": [-0.29, 0.56, 7.5, 8.6, 9.3], "optB88-vdW": [-0.14, 0.55, 7.5, 8.6, 9.4], "RPBE": [-0.22, 0.55, 7.6, 8.7, 9.4], "bonds_at_the_saddle": "C–H 1.71 Å", "log10_prefactor": 13.5}, {"step": "CH3* + H* → CH4*", "times": "21/20", "rev-vdW-DF2": [0.22, 1.1, 2.5, 4.6, 6.1], "r²SCAN+rVV10": [0.35, 1.29, 0.4, 2.9, 4.7], "optB88-vdW": [0.06, 1.04, 3.2, 5.2, 6.6], "RPBE": [-0.34, 0.93, 4.4, 6.2, 7.5], "bonds_at_the_saddle": "C–H 1.57 Å", "log10_prefactor": 14.3}, {"step": "CH4* → CH4(g)", "times": "21/20", "rev-vdW-DF2": [0.13, 0.13, 11.5, 11.5, 11.5], "r²SCAN+rVV10": [0.16, 0.16, 11.1, 11.2, 11.2], "optB88-vdW": [0.17, 0.17, 11.0, 11.1, 11.2], "RPBE": [-0.06, 0.0, 13.0, 13.1, 12.9], "log10_prefactor": 12.6}, {"step": "2 C* → C2*", "times": "1/4", "rev-vdW-DF2": [-0.29, 1.16, 1.1, 3.2, 4.8], "r²SCAN+rVV10": [-1.29, 0.87, 4.3, 5.9, 7.0], "optB88-vdW": [-0.31, 1.18, 0.9, 3.1, 4.6], "RPBE": [-0.58, 1.06, 2.2, 4.2, 5.5], "bonds_at_the_saddle": "C–C 1.90 Å", "log10_prefactor": 13.5}, {"step": "C2* + H* → CHC*", "times": "1/4", "rev-vdW-DF2": [-0.48, 0.74, 5.9, 7.3, 8.3], "r²SCAN+rVV10": [-0.34, 0.94, 3.8, 5.6, 6.8], "optB88-vdW": [-0.49, 0.76, 5.7, 7.1, 8.1], "RPBE": [-0.53, 0.78, 5.5, 7.0, 8.0], "bonds_at_the_saddle": "C–H 1.69 Å", "log10_prefactor": 13.9}, {"step": "CHC* + CH* → CHCHC*", "times": "1/4", "rev-vdW-DF2": [0.07, 0.9, 3.2, 4.9, 6.1], "r²SCAN+rVV10": [0.01, 0.94, 2.7, 4.5, 5.7], "optB88-vdW": [0.05, 0.93, 2.8, 4.6, 5.8], "RPBE": [0.01, 0.92, 3.0, 4.7, 5.9], "bonds_at_the_saddle": "C–C 2.00 Å", "log10_prefactor": 12.8}, {"step": "CHCHC* + H* → CH2CHC*", "times": "1/4", "rev-vdW-DF2": [0.05, 0.5, 7.9, 8.9, 9.5], "r²SCAN+rVV10": [-0.1, 0.57, 7.2, 8.3, 9.0], "optB88-vdW": [0.01, 7.8, 8.7, 9.4], "RPBE": [-0.05, 7.7, 8.7, 9.4], "bonds_at_the_saddle": "C–H 1.66 Å", "log10_prefactor": 13.3}, {"step": "CH2CHC* + H* → CH3CHC*", "times": "1/4", "rev-vdW-DF2": [0.06, 0.9, 4.0, 5.7, 6.9], "r²SCAN+rVV10": [0.16, 1.15, 1.3, 3.5, 5.0], "optB88-vdW": [-0.1, 0.85, 4.5, 6.1, 7.3], "RPBE": [-0.33, 0.8, 5.0, 6.6, 7.6], "bonds_at_the_saddle": "C–H 1.57 Å", "log10_prefactor": 13.6}, {"step": "CH3CHC* + H* → CH3CH2C*", "times": "1/4", "rev-vdW-DF2": [-0.06, 0.52, 7.4, 8.4, 9.1], "r²SCAN+rVV10": [0.07, 0.64, 6.1, 7.3, 8.2], "optB88-vdW": [-0.12, 0.56, 7.0, 8.1, 8.8], "RPBE": [-0.24, 0.57, 6.9, 7.9, 8.7], "bonds_at_the_saddle": "C–H 1.56 Å", "log10_prefactor": 13.0}, {"step": "CH3CH2C* + H* → CH3CH2CH*", "times": "1/4", "rev-vdW-DF2": [0.59, 0.66, 6.1, 7.4, 8.2], "r²SCAN+rVV10": [0.49, 0.7, 5.7, 7.1, 8.0], "optB88-vdW": [0.58, 0.68, 5.9, 7.2, 8.1], "RPBE": [0.64, 6.3, 7.6, 8.4], "bonds_at_the_saddle": "C–H 1.50 Å", "log10_prefactor": 13.2}, {"step": "CH3CH2CH* + H* → CH3CH2CH2*", "times": "1/4", "rev-vdW-DF2": [0.15, 0.62, 6.4, 7.6, 8.4], "r²SCAN+rVV10": [-0.08, 0.6, 6.7, 7.9, 8.7], "optB88-vdW": [0.13, 0.63, 6.4, 7.6, 8.4], "RPBE": [0.18, 0.65, 6.1, 7.4, 8.3], "bonds_at_the_saddle": "C–H 1.61 Å", "log10_prefactor": 13.1}, {"step": "CH3CH2CH2* + H* → CH3CH2CH3*", "times": "1/4", "rev-vdW-DF2": [0.05, 0.9, 3.9, 5.7, 7.0], "r²SCAN+rVV10": [0.18, 1.11, 1.6, 3.8, 5.4], "optB88-vdW": [-0.16, 0.79, 5.0, 6.6, 7.8], "RPBE": [-0.56, 0.64, 6.6, 8.0, 8.9], "bonds_at_the_saddle": "C–H 1.63 Å", "log10_prefactor": 13.6}, {"step": "CH3CH2CH3* → CH3CH2CH3(g)", "times": "1/4", "rev-vdW-DF2": [0.34, 0.34, 11.8, 12.3, 12.6], "r²SCAN+rVV10": [0.42, 0.42, 10.9, 11.6, 12.0], "optB88-vdW": [0.42, 0.42, 10.9, 11.6, 12.0], "RPBE": [-0.23, 0.0, 13.0, 13.1, 13.1], "log10_prefactor": 15.3}]}]}, "competing_reactions": {"fastest_steps_of_each_reactant_and_ligand": {"Co(iPr-amd)2*": [{"step": "Co(iPr-amd)2* → Co(iPr-amd)* + iPr-amd*", "values": "as above"}, {"step": "Co(iPr-amd)2* + H* → Co(iPr-amd)* + HiPr-amd*", "note": "Its top is the highest of several saddles.", "rev-vdW-DF2": [-0.19, 0.98, 4.2, 6.0, 7.2], "r²SCAN+rVV10": [0.05, 1.07, 3.2, 5.2, 6.5], "optB88-vdW": [-0.04, 0.98, 4.2, 6.0, 7.2], "RPBE": [-0.2, 0.74, 6.7, 8.0, 9.0], "bonds_at_the_saddle": "Co–N 3.71 Å, N–H 1.45 Å", "log10_prefactor": 14.6}, {"step": "Co(iPr-amd)2* → Co(CH3CH(CH2)NC(CH3)NCH(CH3)CH3)(iPr-amd)* + H*", "rev-vdW-DF2": [-0.93, 0.87, 2.9, 4.3, 5.2], "r²SCAN+rVV10": [-0.93, 1.16, -0.2, 1.7, 3.1], "optB88-vdW": [-0.76, 1.03, 1.1, 2.8, 4.0], "RPBE": [-0.38, 1.54, -4.3, -1.6, 0.2], "bonds_at_the_saddle": "C–H 1.52 Å", "log10_prefactor": 11.9}, {"step": "Co(iPr-amd)2* → Co(iPr-amd)2(g)", "rev-vdW-DF2": [3.02, 3.02, -10.8, -5.1, -1.2], "r²SCAN+rVV10": [3.11, 3.11, -11.7, -5.9, -1.8], "optB88-vdW": [3.23, 3.23, -12.9, -6.9, -2.7], "RPBE": [-1.28, 0.0, 13.0, 13.1, 13.1], "log10_prefactor": 21.4}], "SiH4*": [{"step": "SiH4* → SiH* + 3 H*, with no saddle by assumption", "values": "as above"}, {"step": "SiH4* → SiH4(g)", "rev-vdW-DF2": [1.9, 1.9, -5.7, -2.1, 0.3], "r²SCAN+rVV10": [2.02, 2.02, -7.0, -3.2, -0.6], "optB88-vdW": [1.65, 1.65, -3.0, 0.1, 2.2], "RPBE": [1.03, 1.03, 3.6, 5.5, 6.8], "log10_prefactor": 14.5}], "iPr-amd*": [{"step": "iPr-amd* → CH3CH(CH2)NC(CH3)NCH(CH3)CH3* + H*", "values": "as above"}]}, "the_precursor_alone": {"about": "One dose and purge of the precursor on the clean face at 400 °C, in rev-vdW-DF2's simulation.", "gases_given_off_less_taken_up_per_nm2": {"H2(g)": 14, "HCN(g)": 3.7, "Co(iPr-amd)2(g)": -0.97, "CH3CN(g)": 0.11, "HiPr-amd(g)": 0.014}, "left_on_each_nm2": {"C*": 11, "C2*": 0.18, "CN*": 0.071}, "one_of_its_routes": "Co(iPr-amd)2(g) → Co(s) + 4 HCN(g) + 15 H2(g) + 12 C*", "steps": [{"step": "Co(iPr-amd)2(g) → Co(iPr-amd)2*", "values": "as above"}, {"step": "Co(iPr-amd)2* → Co(iPr-amd)* + iPr-amd*", "values": "as above"}, {"step": "Co(iPr-amd)* → Co* + iPr-amd*", "values": "as above"}, {"step": "iPr-amd* → CH3CH(CH2)NC(CH3)NCH(CH3)CH3* + H*", "times": "2", "values": "as above"}, {"step": "CH3CH(CH2)NC(CH3)NCH(CH3)CH3* → CH3CH(CH)NC(CH3)NCH(CH3)CH3* + H*", "times": "2", "values": "as above"}, {"step": "CH3CH(CH)NC(CH3)NCH(CH3)CH3* → CH3CH(CH)NC(CH3)NCH(CH2)CH3* + H*", "times": "2", "values": "as above"}, {"step": "CH3CH(CH)NC(CH3)NCH(CH2)CH3* → CH3CH(CH)NC(CH3)NCH(CH)CH3* + H*", "times": "2", "values": "as above"}, {"step": "CH3CH(CH)NC(CH3)NCH(CH)CH3* → CH3CH(C)NC(CH3)NCH(CH)CH3* + H*", "times": "2", "values": "as above"}, {"step": "CH3CH(C)NC(CH3)NCH(CH)CH3* → CH3CH(CH)NC(CH3)N* + CH3CHC*", "times": "2", "values": "as above"}, {"step": "CH3CH(CH)NC(CH3)N* → CH3CH(C)NC(CH3)N* + H*", "times": "2", "values": "as above"}, {"step": "CH3CH(C)NC(CH3)N* → CH3C(N)N* + CH3CHC*", "times": "2", "values": "as above"}, {"step": "CH3C(N)N* → CH3CN* + N*", "times": "2", "values": "as above"}, {"step": "CH3CHC* → CH2CHC* + H*", "times": "4", "values": "as above"}, {"step": "CH2CHC* → CHCHC* + H*", "times": "4", "values": "as above"}, {"step": "CH3CN* → CH2CN* + H*", "times": "2", "values": "as above"}, {"step": "CH2CN* → CHCN* + H*", "times": "2", "values": "as above"}, {"step": "CHCHC* → CHC* + CH*", "times": "4", "values": "as above"}, {"step": "CHCN* → CN* + CH*", "times": "2", "values": "as above"}, {"step": "CHC* → CH* + C*", "times": "4", "rev-vdW-DF2": [0.49, 1.36, -1.0, 1.4, 3.2], "r²SCAN+rVV10": [1.23, 1.84, -6.2, -2.9, -0.5], "optB88-vdW": [0.47, 1.36, -1.1, 1.3, 3.1], "RPBE": [0.66, 1.48, -2.4, 0.3, 2.2], "bonds_at_the_saddle": "C–C 1.91 Å", "log10_prefactor": 13.3}, {"step": "CH* → C* + H*", "times": "8", "values": "as above"}, {"step": "CN* + H* → HCN*", "times": "2", "values": "as above"}, {"step": "CH* + N* → HCN*", "times": "2", "rev-vdW-DF2": [0.03, 1.24, -0.1, 2.2, 3.9], "r²SCAN+rVV10": [-0.79, 0.91, 3.4, 5.1, 6.3], "optB88-vdW": [0.06, 1.26, -0.3, 2.0, 3.7], "RPBE": [-0.16, 1.16, 0.8, 3.0, 4.5], "bonds_at_the_saddle": "C–N 1.89 Å", "log10_prefactor": 13.1}, {"step": "HCN* → HCN(g)", "times": "4", "values": "as above"}, {"step": "2 H* → H2*, with no saddle by assumption", "times": "15", "note": "Many starts of H2* fell apart as they relaxed on the learned potential PET-MAD, so the simulation lets it split and rejoin with no saddle, beside any path that has one. DFT didn't test that.", "reaction_energy_eV": {"rev-vdW-DF2": 0.81, "r²SCAN+rVV10": 0.94, "optB88-vdW": 0.78, "RPBE": 0.78}}, {"step": "H2* → H2(g)", "times": "15", "rev-vdW-DF2": [0.29, 0.29, 11.6, 12.0, 12.3], "r²SCAN+rVV10": [0.34, 0.34, 11.0, 11.6, 11.9], "optB88-vdW": [0.22, 0.22, 12.4, 12.7, 12.9], "RPBE": [0.02, 0.02, 13.0, 13.1, 13.1], "log10_prefactor": 14.6}, {"step": "Co* → Co(s)", "values": "as above"}]}, "by_thermodynamics": {"about": "Each reactant's most favourable overall reaction by itself or with the film, whatever its rate, among the calculated solids and this network's gases, by rev-vdW-DF2's free energy at 300 °C.", "Co(iPr-amd)2": {"reaction": "Co(iPr-amd)2(g) → Co(s) + 15/2 C(s) + 2 N2(g) + 17/2 CH4(g)", "electronic energy, and free energy at 200, 300 and 400 °C with each gas at 1 bar, in eV": {"rev-vdW-DF2": [-4.5, -11.55, -12.83, -14.09], "r²SCAN+rVV10": [-3.9, -10.94, -12.23, -13.49], "optB88-vdW": [-4.57, -11.61, -12.9, -14.16], "RPBE": [-5.61, -12.66, -13.94, -15.2]}, "agreement": "The functionals agree on the sign at 300 °C, where they differ by up to 1.71 eV, or 13% of its mean size."}, "SiH4": {"reaction": "2 Co(s) + SiH4(g) → Co2Si(s) + 2 H2(g)", "electronic energy, and free energy at 200, 300 and 400 °C with each gas at 1 bar, in eV": {"rev-vdW-DF2": [-1.54, -2.03, -2.12, -2.22], "r²SCAN+rVV10": [-1.23, -1.73, -1.82, -1.91], "optB88-vdW": [-1.3, -1.8, -1.89, -1.98], "RPBE": [-1.2, -1.69, -1.78, -1.87]}, "agreement": "The functionals agree on the sign at 300 °C, where they differ by up to 0.34 eV, or 18% of its mean size."}}, "decomposition_in_the_gas": {"method": "Single points in Gaussian bases in our DFT code, on PBE0-D3(BJ) structures, for the single steps that a search with the learned potential OrbMol-v2 found likeliest. Saddles have transition-state theory's rates, and bonds that break without one a ceiling, from rejoining at every collision. The rates are for 10 Pa of the vapour in 100 Pa of N2, and are forward ones alone, so less is lost where the products rejoin. Surfaces, chains and routes of several steps aren't counted, and can be far faster. Against 5 measured rates of silanes' and aluminium alkyls' eliminations at high pressure, the rates were off by a mean factor of 18.1 in ωB97M-V, 19.8 in PBE0-D3(BJ) and 86.0 in r²SCAN-D4. As free-energy barriers, in ωB97M-V, 8 differences between them of over 0.2 eV (0.68 on average) were 29% off, and 100% had the right sign. So ωB97M-V missed our pass mark (tenfold, with differences under 50% off and 85% right in sign). No transition metal's rate was checked, nor the slowing at low pressure. These rates aren't in the simulation.", "Co(iPr-amd)2": {"fastest_at_400_°C": "Co(iPr-amd)2 → CoH(iPr-amd) + CH3CH(CH3)NC(CH3)NC(CH3)CH3", "log10 of the calculated channels' forward rate per second at 200, 300 and 400 °C": {"ωB97M-V": [-5.5, -2.3, 0.0], "PBE0-D3(BJ)": [-6.2, -1.9, 0.3], "r²SCAN-D4": [-5.7, -0.9, 1.3], "ωB97M(2)": [-6.5, -2.5, -0.1]}}, "SiH4": {"fastest_at_400_°C": "SiH4 → SiH2 + H2", "doubts": ["This molecule is one of the check's. At 837 °C and high pressure, ωB97M-V's rate for single molecules is 7.4 times too slow."], "log10 of the calculated channels' forward rate per second at 200, 300 and 400 °C": {"ωB97M-V": [-13.9, -9.4, -6.3], "PBE0-D3(BJ)": [-14.8, -10.2, -6.9], "r²SCAN-D4": [-15.2, -10.5, -7.2], "ωB97M(2)": [-14.9, -10.2, -7.0], "CCSD(T)": [-14.4, -9.8, -6.7]}}}}, "simulated_growth": {"about": "Simulated every 25 °C. Growth is the metal's atoms a nm² in the last cycle, and counts from 0.15. It's unlimited, as in chemical vapour deposition, if it's over 30 or if a dose of the precursor by itself still deposits over a quarter as much after 200 to 1,900 s of it, on the shared steps, which lack any traps or routes that this cycle's add. That deposit may then still be changing, by tenfold or more. What one reactant deposits otherwise is named at about that share, and etching is a net loss of the metal. Such rates assume an endless supply of gas. Self-limited growth needn't be saturated, since the cycle may clear the residues that stop a reactant by itself. A window is where growth is self-limited, the metal's share of the deposit is within 9 at.% of the film's, the precursor doesn't go on depositing with its residues, and no foreign solid is named. One is named only if it's favoured at the end of every dose (in unlimited growth, of the precursor's), among the elements and the incomplete set of compounds, nearly all binary, that were calculated. The face also has to hold over one atom a nm² of each of its foreign elements, even if only in whole ligands, so a solid may be favoured within a window too. Of several, the one that gains most for each of its atoms is named, though another may be more stable. All four functionals put every checked deposition from a halide, a carbonyl or RuO4 too far uphill, by about half of its enthalpy's mean size, so a lack of growth, or etching, may be false even where they agree.", "doubt": "As the precursor lands, a ligand already lets go of much of its hold on the metal, so its binding includes that, and its first barriers aren't those of the whole molecule. Whether a search finds such a form is partly chance, and can make similar precursors' binding differ by over 2 eV. The precursor's carbon has no sink in the model's main runs, so any that stays shuts the face, and limits the growth by assumption. A lack of deposition by the precursor alone, or a window's upper end, is therefore no sign that it's stable. In the other limit, if its carbon can also become graphite with no barrier, which may be too easy, the precursor alone first goes on depositing at 375 °C in rev-vdW-DF2. Only bare C atoms and chains become graphite, so any other fragments can jam the face, and delay that by over 100 K. Each functional takes free Co(iPr-amd)2 at its own lowest spin, with 1 unpaired electron in rev-vdW-DF2, but 3 in r²SCAN+rVV10 and 3 in RPBE. On the face they all began from rev-vdW-DF2's spin, so one that favours another may bind it too weakly, by up to several tenths of an eV. Near or below the simulated amounts of C*, DFT's layers rebuild the face or react, so their saturation is unsure, and a real face may go on reacting.", "rev-vdW-DF2": {"outcomes": {"50 °C": "no growth of Co, with solid Si3N4 favoured", "75 to 650 °C": "no growth of Co, with solid Si favoured"}, "°C": [100, 150, 200, 250, 300, 350, 400], "Co in a cycle": [0, 0, 0, 0, 0, 0, 0], "Co from the precursor alone, with no sink for its carbon": [0, 0, 0, 0, 0, 0, 0], "Co from the precursor alone, if its residues can form solids, and its carbon graphite, with no barrier": [0.0096, 0, 0, 0, 0.016, 0.1, 0.6], "C left in broken ligands by its first dose": [10, 9.6, 8.4, 8.7, 10, 12], "at_400_°C_where_the_cycles_give_no_growth": {"left_on_each_nm2": {"Si*": 19, "C*": 12, "C2*": 0.11}, "most_limiting_step": "The face is still slowly filling with C, of which the doses remove less than they bring."}}, "r²SCAN+rVV10": {"outcomes": {"50 to 150 °C": "no growth of Co, with solid Si3N4 favoured", "175 to 650 °C": "no growth of Co, with solid Si favoured"}, "°C": [100, 150, 200, 250, 300, 350, 400], "Co in a cycle": [0, 0, 0, 0, 0, 0, 0], "Co from the precursor alone, with no sink for its carbon": [0, 0, 0, 0, 0, 0, 0], "Co from the precursor alone, if its residues can form solids, and its carbon graphite, with no barrier": [0, 0.03, 0.31, 2.1, 6.9, 28, 120], "C left in broken ligands by its first dose": [10, 8.7, 6.2, 7.0, 8.8, 9.4, 9.5], "at_400_°C_where_the_cycles_give_no_growth": {"left_on_each_nm2": {"Si*": 19, "C2*": 4.5}, "most_limiting_step": "The face is still slowly filling with C, of which the doses remove less than they bring."}}, "optB88-vdW": {"outcomes": {"50 °C": "no growth of Co, with solid Si3N4 favoured", "75 to 650 °C": "no growth of Co, with solid Si favoured"}, "°C": [100, 150, 200, 250, 300, 350, 400], "Co in a cycle": [0, 0, 0, 0, 0, 0, 0], "Co from the precursor alone, with no sink for its carbon": [0, 0, 0, 0, 0, 0, 0], "Co from the precursor alone, if its residues can form solids, and its carbon graphite, with no barrier": [0.018, 0.026, 0.0083, 0, 0.018, 0.12, 0.72], "C left in broken ligands by its first dose": [10, 9.6, 9.4, 9.1, 8.8, 10, 12], "at_400_°C_where_the_cycles_give_no_growth": {"left_on_each_nm2": {"Si*": 19, "C*": 12, "C2*": 0.27}, "most_limiting_step": "The face is still slowly filling with C, of which the doses remove less than they bring."}}, "RPBE": {"outcomes": {"50 to 650 °C": "no growth of Co, with solid Si favoured"}, "°C": [100, 150, 200, 250, 300, 350, 400], "Co in a cycle": [0, 0, 0, 0, 0, 0, 0], "Co from the precursor alone, with no sink for its carbon": [0, 0, 0, 0, 0, 0, 0], "Co from the precursor alone, if its residues can form solids, and its carbon graphite, with no barrier": [0, 0, 0, 0, 0, 0, 0], "C left in broken ligands by its first dose": [0, 0, 0, 0, 0, 0, 0], "at_400_°C_where_the_cycles_give_no_growth": {"left_on_each_nm2": {"Si*": 19}}}, "rev-vdW-DF2, if every adsorbate crowds every other": {"50 °C": "no growth of Co, with solid Si3N4 favoured", "75 to 100 °C": "no growth of Co, with solid C favoured", "125 to 650 °C": "no growth of Co, with solid CoSi favoured"}}, "one_simulated_cycle": {"about": "Cycle 100 of rev-vdW-DF2's simulation at 400 °C, on each nm². Only the largest amounts are given.", "doses": [{"dose": "Co(iPr-amd)2", "gases_given_off_less_taken_up": {"H2(g)": 0.006}, "left_after_its_purge": {"Si*": 19, "C*": 12, "C2*": 0.11}}, {"dose": "SiH4", "gases_given_off_less_taken_up": {}, "left_after_its_purge": {"Si*": 19, "C*": 12, "C2*": 0.11}}]}, "simulated_window_up_to_400_°C": {"rev-vdW-DF2": "none", "r²SCAN+rVV10": "none", "optB88-vdW": "none", "RPBE": "none", "agreement": "No functional has one.", "rev-vdW-DF2, if every adsorbate crowds every other": "none", "rev-vdW-DF2, if the steps whose tops weren't found have no barrier": "none"}}